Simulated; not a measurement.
{"formula": "Pd4GeAs", "space_group": "Pnma", "property": "relaxed structure and formation energy", "method": {"name": "r²SCAN", "program": "dft", "known_error": "On alloys and other crystals with few anions or none in our tests, it missed measured formation enthalpies by 0.05 eV per atom and volumes by 1.5% on average. Its competing phases and elements may have used any of our builds. Put on one zero, their energies agreed within 0.13 meV per atom in nine of ten, but about one magnetic run in fifty ended in another state."}, "notes": ["A learned potential took the relaxation's first steps, and DFT finished it. No distortion of lower symmetry was looked for, except any that an order of spins or orbitals brings, so the crystal may be unstable against one.", "The hull is built from a list of measured and predicted phases of these elements, in the same method. Most of those were relaxed by a learned potential and then loosely by DFT, which in a few left the potential's cell as it was.", "In our tests the cohesive energies of 22 transition metals missed by 0.4 eV per atom on average, and a compound carries its elements' errors in proportion.", "The states at the Fermi level are averaged over about 0.1 eV.", "A label such as Pd1 counts that element's sites, in the structure's order."], "caution": "Some of these results are doubtful; see the notes after them.", "values": {"formation_energy_eV_per_atom": -0.459, "energy_above_hull_meV_per_atom": 0, "cohesive_energy_eV_per_atom": 4.32, "band_gap_eV": 0.0, "states_at_fermi_level_per_eV_per_atom": 0.33, "unenhanced_sommerfeld_coefficient_mJ_per_K2_per_mol_of_atoms": 0.78, "density_g_per_cm3": 10.34, "volume_Å3_per_atom": 15.35, "magnetic_order": "none", "dimensions_of_bonding": 3, "is_polar": false, "nearest_neighbours_Å": {"Pd–As": 2.43, "Pd–Ge": 2.52}, "neighbours": {"Pd1": "1 As at 2.43 Å, 3 Ge (2 at 2.52 and 1 at 2.59 Å) and 8 Pd at 2.85 to 3.12 Å", "Pd2": "4 As (2 at 2.64 and 2 at 2.74 Å), 1 Ge at 2.69 Å and 6 Pd (2 at 2.89, 2 at 2.92 and 2 at 2.93 Å)", "Pd3": "2 As at 2.46 and 2.51 Å, 2 Ge at 2.54 Å and 7 Pd (2 at 2.92, 4 at 2.93 and 1 at 3.04 Å)", "Pd4": "3 Ge (1 at 2.53 and 2 at 2.56 Å), 6 Pd (2 at 2.93, 2 at 2.94 and 2 at 2.98 Å) and 2 As at 2.97 Å", "Ge": "9 Pd at 2.52 to 2.69 Å", "As": "9 Pd at 2.43 to 2.97 Å"}, "shortest_distances_of_other_pairs_Å": {"Ge–Ge": 3.55}, "lowest_mixture_of_other_formulas": [{"formula": "Pd6GeAs2", "space_group": "P-62m", "share_of_atoms": 0.75, "formation_energy_eV_per_atom": -0.438, "structure_is_by_analogy": true}, {"formula": "Pd2Ge", "space_group": "P-62m", "share_of_atoms": 0.25, "formation_energy_eV_per_atom": -0.522, "structure_is_from": "the Materials Project"}], "energy_above_that_mixture_meV_per_atom": 0}, "structure": {"cell": {"a": 6.619, "b": 3.554, "c": 15.66}, "sites": [["Pd", "4c", 0.0133, 0.25, 0.0708], ["Pd", "4c", 0.0698, 0.25, 0.788], ["Pd", "4c", 0.1037, 0.25, 0.3415], ["Pd", "4c", 0.1371, 0.25, 0.5495], ["Ge", "4c", 0.2552, 0.25, 0.9409], ["As", "4c", 0.2415, 0.25, 0.1924]], "relaxed_in": "r²SCAN", "before_relaxation": {"source": "a guess, made by putting other elements into another crystal's structure, and relaxing or resizing it with learned potentials", "space_group": "Pnma", "cell": {"a": 6.637, "b": 3.632, "c": 15.373}, "sites": [["Pd", "4c", 0.0115, 0.25, 0.072], ["Pd", "4c", 0.0784, 0.25, 0.7854], ["Pd", "4c", 0.1041, 0.25, 0.3443], ["Pd", "4c", 0.1396, 0.25, 0.5488], ["Ge", "4c", 0.2548, 0.25, 0.9412], ["As", "4c", 0.2437, 0.25, 0.1939]]}}, "notes_on_the_results": {"notes": ["Through its 1 As, Pd1 shares corners with 8 Pd (Pd–As–Pd 65 to 138°). Through its 4 As, Pd2 shares edges with 8 Pd, and corners with 16 Pd (Pd–As–Pd 68 to 139°). Through their 2 As, Pd3 and Pd4 each share edges with 2 Pd, and corners with 12 Pd (Pd–As–Pd 65 to 143°). That count leaves out Ge.", "The formation energy is relative to fcc Pd (ferromagnetic in r²SCAN, unlike the real metal; the moments lower that metal by about 10 meV per Pd atom), diamond Ge and black As (not its usual form).", "Learned potentials relaxed some other structures of this formula and put them higher, and DFT didn't calculate them, so one may still be lower.", "The relaxed crystal is itself among the listed phases, one built by analogy with a form of Pd₄SiAs.", "No lower state came from starting with parallel spins."]}, "run_times": {"relaxation_and_ground_state": ["The learned potential PET-MAD, first guess at the structure, which DFT may not use (24 atoms): 9 s on 4 vCPUs (AMD EPYC).", "r²SCAN single point, 2 runs (24 atoms): 37 s (100 k-points, light settings) and 54 s (30 k-points, spin-polarised) on 4 vCPUs (Intel Xeon).", "r²SCAN single point, 3 runs (24 atoms): from 15 s (100 k-points, spin-polarised, light settings) to 40 s (288 k-points) on 16 vCPUs, summing to 73 s.", "r²SCAN relaxation, 2 runs (24 atoms): 31 s (108 k-points, 6 steps) and 77 s (288 k-points, 5 steps) on 16 vCPUs (Intel Xeon).", "r²SCAN single point with band energies (24 atoms, 140 k-points, bands at 142 k-points): 47 s on 16 vCPUs (Intel Xeon).", "Together these used 67 vCPU-minutes."]}}